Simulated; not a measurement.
{"formula": "BaLaAgTeSe2", "space_group": "Cmcm", "property": "lattice thermal conductivity", "of": {"temperature_K": 300}, "method": {"name": "harmonic phonons by finite displacements in r²SCAN+rVV10", "program": "Our DFT code for the forces and phonopy 4.13 for the interpolation, with our own scripts for the force constants and sums", "known_error": "In our tests of r²SCAN, 11 of 136 crystals with a measured structure had an imaginary mode, and in 7 crystals whose lowest mode was at 20i to 73i cm⁻¹, VASP's lay within 9 cm⁻¹ of it."}, "notes": ["Wavevectors q are in the reciprocal axes of the conventional cell. After ≡ comes the shortest equivalent one.", "The values leave out spin–orbit coupling.", "The remaining notes are on the crystal's structure and ground state.", "r²SCAN+rVV10 puts Cu's and Ag's filled d levels too high, so such a compound's gap is typically 0.6 to 1.1 eV too narrow, and can close.", "With spin–orbit coupling a gap in r²SCAN+rVV10 is usually too narrow, so it needn't be nearer the real one than the gap without."], "structure": {"cell": {"a": 4.412, "b": 14.653, "c": 11.638}, "sites": [["Ag", "4c", 0, 0.4765, 0.25], ["Ba", "4c", 0, 0.7719, 0.25], ["La", "4a", 0, 0, 0], ["Te", "4c", 0, 0.0933, 0.25], ["Se", "8f", 0, 0.3677, 0.0677]], "relaxed_in": "r²SCAN+rVV10", "starting_structure": "a calculated one from the Open Quantum Materials Database"}, "values": {"conductivity_W_per_m_K": null}, "ground_state": {"method": "r²SCAN+rVV10", "program": "our DFT code", "energy_above_hull_meV_per_atom": 40, "magnetic_order": "none"}, "notes_on_the_results": {"notes": ["No conductivity was calculated, since the Boltzmann equation needs every phonon to be real.", "There are imaginary modes at 2 of the 6 wavevectors that were calculated. The lowest calculated mode is 24i cm⁻¹ at the zone-boundary point q = (1, 0, 0) ≡ (0, 1, 0). It has 34% of its kinetic energy on Ba, 26% on Se, 19% on La, 12% on Te and 10% on Ag, and moves the atoms mostly along c. Ba moves furthest. So the crystal would probably distort at 0 K, unless zero-point motion prevents it. Heat can make such a structure stable, which harmonic phonons can't show."]}, "run_times": {"this_property": ["Our DFT code, r²SCAN+rVV10 single point (12 atoms, 96 k-points): 39 s on 4 vCPUs (AMD EPYC).", "Our DFT code, r²SCAN+rVV10 single point, 56 runs: from 17 s (12 atoms, 96 k-points) to 75 s (24 atoms, 48 k-points) on 16 vCPUs, summing to 39 min.", "Our DFT code, r²SCAN DFPT permittivity and Born charges with their ground state (12 atoms, 48 k-points, further k-points of its own for the field's response): 50 s on 16 vCPUs (AMD EPYC).", "phonopy, phonon spectrum and thermal properties from given force constants (12 atoms): 2 s on 4 vCPUs (AMD EPYC).", "phonopy, phonon density of states from given force constants (12 atoms): 2 s on 4 vCPUs (AMD EPYC).", "Together these used 11 vCPU-hours."]}}